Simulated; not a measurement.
{"formula": "Al2Sn(BO3)2F2", "space_group": "I4_1/amd", "property": "point defect", "of": {"defect": "B vacancy"}, "method": {"name": "DD-RSH-CAM supercell at one k-point, with the atoms held where r²SCAN left them after a search in PBEsol, and corrected for its size", "program": "VASP 6.6.1, with our DFT code for the band gap and the permittivities, and pydefect 0.10.1 for the correction"}, "notes": ["Charges from +3 to −3 were calculated, in a supercell of 52 atoms whose images lie 9.8 Å apart. There, at one mean-value k-point, away from Γ, VASP relaxed 30 defect structures with PBEsol, and then, with r²SCAN, the best at each charge that the defect held. A relaxation stops, often at its first step in the second functional, once it is predicted to gain under 4 meV more in the first or 8 meV in the second, and that gain is counted. One that runs out of steps may have up to 50 meV left. The size correction (after Kumagai and Oba) uses a static permittivity of 4.4 to 6.1 by axis.", "VASP then ran DD-RSH-CAM on six of the defect's structures and on the perfect cell, with the atoms held. Those are the states that were stable in r²SCAN or might become so, and the hybrid hasn't tested any other charge. The valence-band top is the perfect cell's highest level, moved by r²SCAN's step from its k-point to the true top, and the gap of 7.4 eV is DD-RSH-CAM's by our DFT code. These values leave out spin–orbit coupling, which narrows the ground state's gap by 0.02 eV. DD-RSH-CAM's share of exact exchange falls from 100% at short range to 41% at long range, which is the inverse of the crystal's electronic permittivity, and is half way between at 0.4 Å.", "At a charge of −1 or above, the vacancy's holes can bond the anions around it in many ways. So further starting structures brought those anions together, or moved one towards the empty site. The most promising new structures, if any, were also relaxed in r²SCAN, and count where it finds them clearly lower. A still lower one isn't ruled out.", "Only the nearest neighbours are listed, so longer bonds may be left out.", "The remaining notes are on the crystal's structure and ground state.", "The gap in r²SCAN is typically 20 to 30% too narrow, by our tests."], "caution": "Some of these results are doubtful; see the notes after them.", "values": {"host_band_gap_eV": 7.37, "stable_charges": null, "transition_levels": [{"charges": "+2/+1", "above_valence_band_eV": 0.54, "below_conduction_band_eV": 6.83}, {"charges": "+1/0", "above_valence_band_eV": null, "below_conduction_band_eV": null}, {"charges": "0/-1", "above_valence_band_eV": null, "below_conduction_band_eV": null}, {"charges": "-1/-2", "above_valence_band_eV": 3.72, "below_conduction_band_eV": 3.65}, {"charges": "-2/-3", "above_valence_band_eV": 4.71, "below_conduction_band_eV": 2.66}]}, "structure": {"origin_choice": 2, "cell": {"a": 11.868, "c": 10.301}, "sites": [["Al", "16f", 0.1229, 0, 0], ["Sn", "8e", 0, 0.25, 0.1565], ["B", "16h", 0, 0.0851, 0.7761], ["O", "16h", 0, 0.0138, 0.8801], ["O", "32i", 0.0957, 0.1276, 0.72], ["F", "16g", 0.2294, 0.4794, 0.875]], "relaxed_in": "r²SCAN", "starting_structure": "a measured one from the Crystallography Open Database"}, "ground_state": {"method": "r²SCAN", "program": "our DFT code", "energy_above_hull_meV_per_atom": 0, "magnetic_order": "none"}, "notes_on_the_results": {"notes": ["A hybrid can put a charge's structures and spins in another order than r²SCAN does, and tends to favour bonds between anions. So any other one that r²SCAN had relaxed was to be repeated too, if by r²SCAN's differences of energy it would come within 0.2 eV of being stable in DD-RSH-CAM, within 0.5 eV at a charge that DD-RSH-CAM hadn't yet run, or within 0.8 eV where it has more such bonds than r²SCAN's choice. That added one run, at a charge of −1, but that changes none of the stable states.", "The level (+2/+1) lies 0.54 eV above the valence-band top and 6.83 eV below the conduction-band bottom. (−1/−2) lies 3.72 eV above the valence-band top and 3.65 eV below the conduction-band bottom. (−2/−3) lies 4.71 eV above the valence-band top and 2.66 eV below the conduction-band bottom.", "At a charge of −3, one Sn atom nearby moves 1.3 Å towards the site, and then has 3 O at 2.04 to 2.18 Å. At a charge of −2, with one unpaired electron and 86% of the atoms' spin on one Sn and two O, one Sn atom nearby moves 1.2 Å towards the site, and then has 3 O at 2.06 to 2.17 Å. At a charge of −1, one Sn atom nearby moves 1.3 Å towards the site, and then has 3 O at 2.10 to 2.16 Å, while one other Sn atom moves 1.1 Å towards the site. At a charge of 0, with one unpaired electron and 96% of the atoms' spin on two O, one O atom nearby moves 1.4 Å, and then has 1 O at 1.35 Å. At a charge of +1, one O atom nearby moves 1.6 Å, into the empty site, and then has 2 O at 1.46 Å.", "At a charge of +2, DD-RSH-CAM leaves a force of 2.8 eV/Å, net of any in the perfect cell, on an atom, so that state might gain up to some tenths of an eV by relaxing.", "Where this defect's charge is −1, −2 or −3, an atom has left its site, or a carrier lies some way off, so the defect has no clear centre. The size correction's point charge is then put at whichever of several places, among the defect's parts, makes the correction largest. One point charge describes so extended a defect only roughly, so those energies and their levels are less sure.", "In the study in r²SCAN, the last hole at a charge of +2 is bound hardly more deeply, if at all, than one that traps itself in the perfect crystal, which gains 0.97 eV with its self-interaction avoided. So it may belong or pass to the host, and that charge may not be stable. In our tests on nine oxides of Zn, Cd or main-group metals, DD-RSH-CAM's gap was always wider than the measured one, by 0.7 eV on average. So this gap may be too wide, and levels may lie nearer one edge or both than is given.", "This study doesn't settle the level (+1/0), the level (0/−1) or the stable charges, so no value is given for them."], "on_the_method": {"known_error": "This sort of defect wasn't checked systematically, but donors' levels deeper than 0.1 eV were 0.4 eV from measured ones on average, and anion vacancies' 0.2 eV."}}, "run_times": {"this_property": ["Our DFT code, r²SCAN DFPT permittivity and Born charges with their ground state (52 atoms, 3×3×3 k-mesh, further k-points of its own for the field's response): 30 s on 16 vCPUs (AMD EPYC).", "Our DFT code, RPA@r²SCAN dielectric matrix at one q-point with its ground state (52 atoms, 1 k-point, 3,026 empty bands, 100 eV screening cutoff): 2.5 min on 16 vCPUs (AMD EPYC).", "Our DFT code, DD-RSH-CAM single point (52 atoms, 2×2×2 k-mesh): 2.9 min on 16 vCPUs (AMD EPYC).", "Our DFT code, r²SCAN single point (52 atoms, 3×3×3 k-mesh): 24 s on 4 vCPUs (AMD EPYC).", "Our DFT code, HSE06 single point (52 atoms, 2×2×2 k-mesh): 1.7 min on 16 vCPUs (AMD EPYC).", "Our DFT code, r²SCAN single point with band energies (52 atoms, 3×3×3 k-mesh, bands at 4 k-points): 11 s on 16 vCPUs (AMD EPYC).", "Our DFT code, r²SCAN DFPT Γ-point phonons, permittivity and Born charges with their ground state (52 atoms, 3×3×3 k-mesh, further k-points of its own for the field's response): 2.6 min on 16 vCPUs (AMD EPYC).", "pydefect, finite-size charge corrections, 41 runs: 2 to 6 s each on 4 vCPUs, summing to 1.7 min.", "Its runs, timed or not, include those on the perfect crystal, and the semilocal search for the defect's structures."]}}